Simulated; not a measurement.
{"formula": "Ba2PtAg2", "space_group": "C2/m", "property": "orbital make-up of the electronic states", "method": {"name": "r²SCAN, with Löwdin's projections of the states", "program": "our DFT code", "known_error": "In our tests on 61 crystals, our DFT code and VASP agreed within 0.05 eV on a centre and 1 point on a share nine times in ten, but another choice of orbitals often changes a share by 10 to 60% of itself, and typically moves a centre by 0.1 eV, or by 0.3 for an early metal's d and 0.7 for a metal's p."}, "notes": ["Our DFT code projects the states on free atoms' orbitals, made orthogonal by Löwdin's method, and our own script averages over energy, so counts and shares are approximate.", "A shell's centre is the mean energy of the middle 80% of its filled states, over all its element's atoms, and its marks are the means around their 10% and 90% points. Its count includes its share of the bonds, so a formally empty shell has one too.", "Energies are from the Fermi level, and states are counted down to −12 eV, or −17 for Ba 5p. A shell may have gaps between its marks, so its centre is a mean and needn't be a level. Weight in a distant band can pull a mark far out, and the centre too.", "Densities of states are of both spins, and are converged to about 5%, except beside narrow peaks and in dips. Those at the Fermi level are averaged over about 0.1 eV, so beside a steep edge they take in its tail.", "The empty d shell of Ba is projected on for the shares, and not for the counts.", "The d shell of Ba is wide enough to take in part of the neighbours' states, so its weight at the Fermi level can be too high.", "These states are calculated without spin–orbit coupling, which would split Ba 5p and Pt 5d."], "caution": "Some of these results are doubtful; see the notes after them.", "structure": {"cell": {"a": 12.037, "b": 4.581, "c": 12.631, "beta": 117.69}, "sites": [["Ba", "4i", 0.0857, 0, 0.3801], ["Ba", "4i", 0.299, 0, 0.8656], ["Pt", "4i", 0.4275, 0, 0.1893], ["Ag", "4i", 0.0392, 0, 0.9145], ["Ag", "4i", 0.3801, 0, 0.384]], "relaxed_in": "r²SCAN", "starting_structure": "a calculated one from the Alexandria database"}, "values": {"filled_shells": {"Ba 5p": {"electrons_per_atom": 6.0, "centre_eV": -14.05, "lower_mark_eV": -14.3, "upper_mark_eV": -13.8}, "Pt 5d": {"electrons_per_atom": 9.5, "centre_eV": -2.43, "lower_mark_eV": -3.9, "upper_mark_eV": -1.8}, "Ag 4d": {"electrons_per_atom": 9.9, "centre_eV": -4.91, "lower_mark_eV": -5.4, "upper_mark_eV": -4.1}}, "states_at_the_fermi_level_per_eV_per_atom": 0.44, "mean_states_per_eV_per_atom_in_ranges_from_the_fermi_level": {"−1.5 to 0 eV": 0.34, "−0.3 to 0 eV": 0.36, "0 to 0.3 eV": 0.57, "0 to 1.5 eV": 0.7}, "shares_at_the_fermi_level_percent": {"Ba 5d": 48, "Pt 5d": 7, "Ag 4d": 3, "the rest": 42}, "states_at_the_fermi_level_per_eV_per_atom_of_its_element": {"Ba 5d": 0.53, "Pt 5d": 0.16, "Ag 4d": 0.029}}, "ground_state": {"method": "r²SCAN", "program": "our DFT code", "energy_above_hull_meV_per_atom": 62, "magnetic_order": "none"}, "notes_on_the_results": {"notes": ["Within 1.5 eV of the Fermi level the density of states, per eV and atom and averaged over about 0.1 eV, is highest (1.15) at the upper end of that range. Within 1.5 eV of the Fermi level it is lowest (0.22) at −0.55 eV.", "The rest of the states lies in shells that aren't named, such as most elements' outer s, or in no orbital, as between the atoms. At the Fermi level it is so large that the named shells are a poor description. Most metals' empty p shells aren't projected on, so their neighbours' counts and shares take in part of that weight."]}, "run_times": {"this_property": ["Our DFT code, r²SCAN single point with density of states, 2 runs (10 atoms, 9×9×9 k-mesh, 16×16×16 k-mesh for the density of states): 4.7 to 8.2 min each on 16 vCPUs (AMD EPYC).", "Of these, the runs added for the analysis of the shells (methods run: r²SCAN) used 74 vCPU-minutes.", "Of these, the runs added for the analysis of the Fermi level (methods run: r²SCAN) used 2.2 vCPU-hours.", "A calculation may also rest on runs that weren't added for it."]}}